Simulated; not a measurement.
{"formula": "Ru", "space_group": "P6_3/mmc", "property": "orbital make-up of the electronic states", "method": {"name": "r²SCAN, with Löwdin's projections of the states", "program": "our DFT code", "known_error": "In our tests on 61 crystals, our DFT code and VASP agreed within 0.05 eV on a centre and 1 point on a share nine times in ten, but another choice of orbitals often changes a share by 10 to 60% of itself, and typically moves a centre by 0.1 eV, or by 0.3 for an early metal's d and 0.7 for a metal's p."}, "notes": ["Our DFT code projects the states on free atoms' orbitals, made orthogonal by Löwdin's method, and our own script averages over energy, so counts and shares are approximate.", "A shell's centre is the mean energy of the middle 80% of its filled states, over all its element's atoms, and its marks are the means around their 10% and 90% points. Its count includes its share of the bonds, so a formally empty shell has one too.", "Energies are from the Fermi level, and states are counted down to −12 eV. A shell may have gaps between its marks, so its centre is a mean and needn't be a level. Weight in a distant band can pull a mark far out, and the centre too.", "Densities of states are of both spins, and are converged to about 5%, except beside narrow peaks and in dips. Those at the Fermi level are averaged over about 0.1 eV, so beside a steep edge they take in its tail.", "The rest of the states lies in shells that aren't named, such as most elements' outer s, or in no orbital, as between the atoms. Most metals' empty p shells aren't projected on, so their neighbours' counts and shares take in part of that weight."], "values": {"filled_shells": {"Ru 4d": {"electrons_per_atom": 7.1, "centre_eV": -3.28, "lower_mark_eV": -5.8, "upper_mark_eV": -0.9}}, "states_at_the_fermi_level_per_eV_per_atom": 0.77, "mean_states_per_eV_per_atom_in_ranges_from_the_fermi_level": {"−1.5 to 0 eV": 0.94, "−0.3 to 0 eV": 0.8, "0 to 0.3 eV": 0.77, "0 to 1.5 eV": 1.1}, "shares_at_the_fermi_level_percent": {"Ru 4d": 94, "the rest": 6}, "states_at_the_fermi_level_per_eV_per_atom_of_its_element": {"Ru 4d": 0.72}}, "structure": {"cell": {"a": 2.704, "c": 4.261}, "sites": [["Ru", "2c", "1/3", "2/3", 0.25]], "relaxed_in": "r²SCAN", "starting_structure": "a measured one from the Crystallography Open Database"}, "ground_state": {"method": "r²SCAN", "program": "our DFT code", "energy_above_hull_meV_per_atom": 0, "magnetic_order": "none"}, "notes_on_the_results": {"notes": ["Within 1.5 eV of the Fermi level the density of states, per eV and atom and averaged over about 0.1 eV, is highest (1.86) at the upper end of that range. Within 1.5 eV of the Fermi level it is lowest (0.77) at +0.10 eV."]}, "run_times": {"this_property": ["Our DFT code, r²SCAN single point with density of states (2 atoms, 1,800 k-points, 12,544-point k-mesh for the density of states): 6 s on 4 vCPUs (AMD EPYC)."]}}